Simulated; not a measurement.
{"formula": "YCrO4", "space_group": "I4_1/amd", "property": "relaxed structure and ground state", "method": {"name": "vdW-DF3-opt2", "program": "VASP 6.6.1", "in_general": "The crystal is relaxed with density functional theory in VASP, a plane-wave PAW code, using vdW-DF3-opt2, a nonlocal van der Waals functional, with spin. DFT starts from a learned potential's guess (PET-MAD or PET-OMat) where that lies near the starting structure, and from the starting structure too where the guess goes far. A few collinear magnetic orders are tried wherever a moment survives, and the relaxation keeps the starting symmetry unless such an order lowers it. All this is at 0 K, for perfectly ordered crystals, without zero-point energy, spin–orbit coupling or a Hubbard U. VASP gives the energies, forces and stresses, and our own optimiser moves the atoms and the cell, with the stress corrected for the finite cutoff.", "caveats": ["This functional's exchange is a GGA's, which makes a magnetic insulator's gap far too narrow, or closes it. In our test rev-vdW-DF2 gave NiCl₂ 1.0 eV, where HSE06 gave 4.2.", "The ground state's runs didn't search the filling of the open d or f shell, so a state of lower energy, perhaps with a gap, may have been missed."]}, "notes": ["This functional's exchange is a GGA's, which makes a magnetic insulator's gap far too narrow, or closes it. In our test rev-vdW-DF2 gave NiCl₂ 1.0 eV, where HSE06 gave 4.2."], "values": {"volume_Å3_per_atom": 13.16, "density_g_per_cm3": 4.31, "formation_energy_eV_per_atom": -2.826, "band_gap_eV": 0.0, "magnetic_order": "ferromagnetic", "net_spin_moment_μB_per_formula_unit": 1.0, "largest_atomic_spin_moment_μB": 0.74}, "structure": {"origin_choice": 2, "cell": {"a": 7.11, "c": 6.245}, "sites": [["Y", "4a", 0, 0.75, 0.125], ["Cr", "4b", 0, 0.25, 0.375], ["O", "16h", 0, 0.0663, 0.201]], "relaxed_in": "vdW-DF3-opt2", "starting_structure": "a measured one from the Crystallography Open Database", "before_relaxation": {"space_group": "I4_1/amd", "origin_choice": 2, "cell": {"a": 7.112, "c": 6.251}, "sites": [["Y", "4a", 0, 0.75, 0.125], ["Cr", "4b", 0, 0.25, 0.375], ["O", "16h", 0, 0.068, 0.207]]}}, "measured": ["Measured at an unlisted temperature: a = 7.112 Å and c = 6.251 Å (Comptes Rendus Hebdomadaires des Seances de l'Academie des Sciences 259, 411, 1964; COD 1008143). The relaxed volume is 0.1% smaller. In the measured cell, the relaxed fractional coordinates put every atom within 0.04 Å of its measured place."], "notes_on_the_results": {"notes": ["Relaxed YCrO₄: space group I4_1/amd, 12 atoms in the primitive cell, 13.16 Å³ per atom, 4.31 g/cm³", "Neighbours: Y has 8 O (4 at 2.30 and 4 at 2.42 Å) [distorted YO₈ triangular dodecahedron]. Cr has 4 O at 1.70 Å [CrO₄ tetrahedron, angles 100 to 114°]. O has 1 Cr at 1.70 Å and 2 Y at 2.30 and 2.42 Å. The shortest Y–Cr distance is 3.12 Å, Y–Y 3.88 Å and Cr–Cr 3.88 Å.", "Formation energy: −2.826 eV per atom, from hcp Y (space group P6_3/mmc), antiferromagnetic bcc Cr (space group Im-3m) and O₂ molecules.", "Magnetism: ferromagnetic, with a net moment of 1.00 μB per formula unit (μ₀M = 0.148 T). The moments within atomic spheres, whose radii are about 0.4 of each atom's shortest bond and so grow with it, are Cr 0.74 μB.", "This is the lowest state found from 17 collinear starts. On the structure relaxed from parallel spins, rougher runs with fewer k-points give the states these energies in meV per Cr, by the share of Cr–Cr pairs that are opposed: parallel, 0; half at 3.88 Å, half at 5.92 Å and all at 7.11 Å, +10.8; half at 3.88 Å, all at 5.92 Å and none at 7.11 Å, +15.7; 1/4 at 3.88 Å, half at 5.92 Å and half at 7.11 Å, +17.0; all at 3.88 Å, none at 5.92 Å and none at 7.11 Å, +31. The list leaves out further states, from +32 up.", "The Cr ions lie on a symmetry axis with their d level partly filled. Uniform strains that split it led to no clearly lower state, but no run started from a Jahn–Teller distortion that alternates from ion to ion. So vdW-DF3-opt2 could have missed a gap that needs such a distortion, or an order of the orbitals or charges.", "Band gap (vdW-DF3-opt2): none, so it is a metal. The density of states at the Fermi level, averaged over about 0.1 eV, is 0.77 per eV per atom. Its spin polarisation is 100%, in favour of the majority spin. It is a half-metal: the minority spin has a gap of 2.64 eV, with the Fermi level 2.52 eV above the gap's lower edge."]}, "run_times": {"this_calculation": ["VASP, vdW-DF3-opt2 single point, 15 runs (12 atoms): from 53 s (5×5×5 k-mesh, light settings) to 5.0 min (7×7×7 k-mesh, spin-polarised) on 16 vCPUs, summing to 30 min.", "VASP, vdW-DF3-opt2 single point, 8 runs (spin-polarised, light settings): from 2.9 min (24 atoms, 36 k-points) to 15 min (48 atoms, 32 k-points) on 32 vCPUs, summing to 51 min.", "The learned potential PET-OMat, finite-difference Hessian to precondition DFT's relaxation, 3 runs (12 atoms): 8 to 11 s each on 4 vCPUs, summing to 27 s.", "VASP, vdW-DF3-opt2 relaxation, 3 runs (12 atoms, spin-polarised): from 6.0 min (5×5×5 k-mesh, 3 steps) to 36 min (5×5×5 k-mesh, 6 steps) on 16 vCPUs, summing to 55 min.", "VASP, vdW-DF3-opt2 single point with band energies (12 atoms, 7×7×7 k-mesh, bands at 104 k-points, spin-polarised): 9.3 min on 16 vCPUs (Intel Xeon).", "Together these used 52 vCPU-hours."]}}